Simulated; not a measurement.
{"formula": "SrCaAuSb", "space_group": "F-43m", "property": "infrared spectrum", "method": {"name": "r²SCAN+rVV10, from the harmonic vibrations at Γ and the Born charges, with the response to a field in r²SCAN", "program": "dft", "known_error": "In our tests of r²SCAN on 200 measured infrared and Raman lines of 41 crystals, half of the frequencies were within 1.6% and nine in ten within 7%, soft ones worst, but no intensity was compared with a measurement."}, "notes": ["By symmetry, the optical modes are 3T2, seen in both Raman and infrared spectra.", "Only a few kinds of bond are examined in naming a mode's motion, so it may also stretch others.", "The lines are at their harmonic, transverse frequencies. Stability away from Γ wasn't calculated. Intensities are areas, averaged over directions and for a mole of the formula as it's written. A relative one has the largest as 100. Only the main shares of the kinetic energy are given.", "The values leave out spin–orbit coupling.", "The remaining notes are on the crystal's structure and ground state.", "Without spin–orbit coupling, a narrow gap in r²SCAN+rVV10 of a compound of Sb, Te, Hg or Tl can be too wide as well as too narrow.", "With spin–orbit coupling a gap in r²SCAN+rVV10 is usually too narrow, so it needn't be nearer the real one than the gap without."], "values": {"infrared_active_lines": 3, "strongest_line_cm-1": 128, "its_intensity_km_per_mol": 1139, "total_intensity_km_per_mol": 1424, "highest_polar_longitudinal_frequency_cm-1": 169, "lines": [{"frequency_cm-1": 48, "symmetry": "T2", "relative_intensity": 0, "raman_active": true, "kinetic_energy": "Au 56%, Sb 26%"}, {"frequency_cm-1": 128, "symmetry": "T2", "relative_intensity": 100, "raman_active": true, "kinetic_energy": "Sr 48%, Sb 45%", "motion": "stretches Sr–Sb"}, {"frequency_cm-1": 154, "symmetry": "T2", "relative_intensity": 25, "raman_active": true, "kinetic_energy": "Ca 77%, Sr 22%", "motion": "stretches Ca–Sb"}]}, "structure": {"cell": {"a": 7.646}, "sites": [["Sr", "4a", 0, 0, 0], ["Ca", "4b", 0.5, 0.5, 0.5], ["Au", "4c", 0.25, 0.25, 0.25], ["Sb", "4d", 0.75, 0.75, 0.75]], "relaxed_in": "r²SCAN+rVV10", "starting_structure": "a calculated one from the Alexandria database"}, "ground_state": {"method": "r²SCAN+rVV10", "program": "dft", "energy_above_hull_meV_per_atom": 47, "magnetic_order": "none"}, "notes_on_the_results": {"notes": ["The Born charges, as means over directions and each element's atoms, are 2.78 for Sr, 2.85 for Ca, −0.77 for Au and −4.86 for Sb. A flat surface's strongest phonon polariton, at which the permittivity is −1, lies at 168 cm⁻¹, and most of its motion is that of lines of higher frequency than the one at 128 cm⁻¹."]}, "run_times": {"this_property": ["r²SCAN+rVV10 finite-difference Γ-point phonons with their ground state (4 atoms, 6×6×6 k-mesh): 28 s on 4 vCPUs (AMD EPYC).", "r²SCAN DFPT permittivity and Born charges with their ground state (4 atoms, 6×6×6 k-mesh, 10×10×10 k-mesh for the density and further k-points of its own for the field's response): 99 s on 4 vCPUs (AMD EPYC).", "Together these used 8.5 vCPU-minutes."]}}